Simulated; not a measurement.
{"formula": "TlZn4Sb3O12", "space_group": "R3", "property": "band gap under pressure", "method": {"name": "r²SCAN, from cells of slightly less and more volume with the shape and atoms relaxed, at 0 K", "program": "dft", "known_error": "In our tests of r²SCAN on nine mostly stiff crystals without moments, the gap's dE/d ln V was on average 1.0 eV from the measured one and its dE/dP 7 meV per GPa, though a soft crystal's error per GPa can be many times that."}, "notes": ["The slopes leave out spin–orbit coupling, which can change them.", "The remaining notes are on the crystal's structure and ground state.", "The gap of an oxide of Zn, Cd, In or tetravalent Sn in r²SCAN is often half the real one."], "structure": {"cell": {"a": 10.926, "c": 7.347}, "sites": [["Tl", "3a", 0, 0, -0.0004], ["Zn", "3a", 0, 0, 0.4755], ["Zn", "9b", 0.117, 0.3651, 0.8755], ["Sb", "9b", 0.016, 0.5719, 0.122], ["O", "9b", 0.0155, 0.608, 0.6243], ["O", "9b", 0.0547, 0.1819, 0.3249], ["O", "9b", 0.1246, 0.3882, 0.6092], ["O", "9b", 0.1784, 0.6937, 0.2904]], "relaxed_in": "r²SCAN", "starting_structure": "a guess, made by putting other elements into another crystal's structure, and relaxing or resizing it with learned potentials"}, "values": {"gap_slope_with_pressure_meV_per_GPa": 41.5, "gap_slope_with_log_volume_eV": -5.41, "least_direct_gap_slope_with_log_volume_eV": -5.13, "hydrostatic_bulk_modulus_GPa": 130}, "ground_state": {"method": "r²SCAN", "program": "dft", "energy_above_hull_meV_per_atom": 0, "band_gap_eV": 2.49, "band_gap_with_spin_orbit_eV": 2.49, "magnetic_order": "none"}, "notes_on_the_results": {"notes": ["With 2% less and more volume (steps of 0.02 in ln V), and the shape and atoms relaxed, the pressure changes by +2.70 and −2.52 GPa, which is a bulk modulus of 130 GPa. Each 1% of volume changes a by 0.32% and c by 0.35%.", "The r²SCAN gap changes by +109 meV when squeezed and by −108 meV when stretched, so dE/d ln V is −5.41 eV and dE/dP is 41.5 meV per GPa.", "The least direct gap changes by +102 meV when squeezed and by −103 meV when stretched, so its dE/d ln V is −5.13 eV and its dE/dP is 39.3 meV per GPa."]}, "run_times": {"this_property": ["r²SCAN relaxation in a fixed cell, 5 runs (20 atoms, 176 k-points): from 20 s (3 steps) to 75 s (6 steps) on 16 vCPUs (Intel Xeon), summing to 3.5 min.", "r²SCAN single point with band energies (20 atoms, 54 k-points, bands at 42 k-points): 12 s on 16 vCPUs (Intel Xeon).", "r²SCAN single point with band energies, 2 runs (20 atoms, 54 k-points, bands at 29 k-points): 34 to 35 s each on 4 vCPUs (Intel Xeon).", "Together these used 63 vCPU-minutes."]}}